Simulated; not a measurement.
{"formula": "C13H20O6S", "space_group": "P-1", "property": "orbital make-up of the electronic states", "method": {"name": "r²SCAN+rVV10, with Löwdin's projections of the states", "program": "our DFT code", "known_error": "In our tests on 61 crystals, our DFT code and VASP agreed within 0.05 eV on a centre and 1 point on a share nine times in ten, but another choice of orbitals often changes a share by 10 to 60% of itself, and typically moves a centre by 0.1 eV, or by 0.3 for an early metal's d and 0.7 for a metal's p."}, "notes": ["Our DFT code projects the states on free atoms' orbitals, made orthogonal by Löwdin's method, and our own script averages over energy, so counts and shares are approximate.", "A shell's centre is the mean energy of the middle 80% of its filled states, over all its element's atoms, and its marks are the means around their 10% and 90% points. Its count includes its share of the bonds, so a formally empty shell has one too.", "Energies are from the valence-band top, and states are counted down to −12 eV. A shell may have gaps between its marks, so its centre is a mean and needn't be a level. Weight in a distant band can pull a mark far out, and the centre too.", "The shares of the highest filled and the lowest empty state are means over any states that are degenerate with them. Those within 0.3 eV can differ, since a flatter band nearby can outweigh that state.", "The rest of the states lies in shells that aren't named, such as most elements' outer s, or in no orbital, as between the atoms.", "The remaining notes are on the crystal's structure and ground state.", "In a crystal of molecules, the gap in r²SCAN+rVV10 was typically 35 to 45% narrower than by G₀W₀ in our tests."], "caution": "Some of these results are doubtful; see the notes after them.", "values": {"filled_shells": {"C 2p": {"electrons_per_atom": 2.8, "centre_eV": -4.57, "lower_mark_eV": -8.8, "upper_mark_eV": -1.6}, "H 1s": {"electrons_per_atom": 0.7, "centre_eV": -4.99, "lower_mark_eV": -10.0, "upper_mark_eV": -1.8}, "O 2p": {"electrons_per_atom": 4.7, "centre_eV": -3.43, "lower_mark_eV": -7.7, "upper_mark_eV": -0.7}, "S 3p": {"electrons_per_atom": 1.7, "centre_eV": -6.5, "lower_mark_eV": -10.2, "upper_mark_eV": -3.9}}, "shares_within_0.3_eV_of_the_valence_band_top_percent": {"O 2p": 61, "C 2p": 30, "H 1s": 5, "the rest": 4}, "shares_within_0.3_eV_of_the_conduction_band_bottom_percent": {"C 2p": 55, "O 2p": 32, "H 1s": 3, "the rest": 9}, "shares_of_the_highest_filled_state_percent": {"O 2p": 61, "C 2p": 30, "H 1s": 5, "the rest": 3}, "shares_of_the_lowest_empty_state_percent": {"C 2p": 53, "O 2p": 31, "H 1s": 5, "S 3p": 1, "the rest": 11}}, "structure": {"cell": {"a": 7.244, "b": 9.114, "c": 9.751, "alpha": 97.06, "beta": 97.04, "gamma": 95.84}, "sites": [["C", "2i", 0.0047, 0.1464, 0.3853], ["C", "2i", 0.0427, 0.6073, 0.7052], ["C", "2i", 0.0882, 0.2894, 0.0255], ["C", "2i", 0.1239, 0.7687, 0.7032], ["C", "2i", 0.1253, 0.1613, 0.9195], ["C", "2i", 0.1708, 0.4113, 0.2852], ["C", "2i", 0.2079, 0.182, 0.3607], ["C", "2i", 0.2242, 0.5752, 0.2819], ["C", "2i", 0.2234, 0.3071, 0.1609], ["C", "2i", 0.2702, 0.3469, 0.4086], ["C", "2i", 0.335, 0.0788, 0.4235], ["C", "2i", 0.4219, 0.3559, 0.1304], ["C", "2i", 0.4946, 0.2409, 0.0302], ["H", "2i", -0.0013, 0.1773, 0.4967], ["H", "2i", 0.0395, 0.973, 0.6393], ["H", "2i", 0.0563, 0.7329, 0.9562], ["H", "2i", 0.0231, 0.1465, 0.8251], ["H", "2i", 0.062, 0.5398, 0.6085], ["H", "2i", 0.1187, 0.5598, 0.79], ["H", "2i", 0.0985, 0.3935, 0.9809], ["H", "2i", 0.1255, 0.0568, 0.9634], ["H", "2i", 0.1507, 0.8289, 0.8087], ["H", "2i", 0.2255, 0.3855, 0.5081], ["H", "2i", 0.2602, 0.7697, 0.666], ["H", "2i", 0.2824, 0.7612, 0.3978], ["H", "2i", 0.3218, 0.0786, 0.5339], ["H", "2i", 0.3602, 0.9201, 0.2767], ["H", "2i", 0.3682, 0.7196, 0.9961], ["H", "2i", 0.4223, 0.3725, 0.4191], ["H", "2i", 0.4219, 0.4612, 0.0884], ["H", "2i", 0.4806, 0.1165, 0.4139], ["H", "2i", 0.5006, 0.1347, 0.0709], ["H", "2i", 0.5208, 0.3771, 0.2266], ["O", "2i", 0.2171, 0.6326, 0.1754], ["O", "2i", 0.2189, 0.1643, 0.2118], ["O", "2i", 0.2673, 0.6529, 0.4086], ["O", "2i", 0.2868, 0.9297, 0.3539], ["O", "2i", 0.3451, 0.3297, 0.7947], ["O", "2i", 0.404, 0.0657, 0.793], ["S", "2i", 0.3486, 0.2, 0.8667]], "relaxed_in": "r²SCAN+rVV10", "starting_structure": "a measured one from the Crystallography Open Database"}, "ground_state": {"method": "r²SCAN+rVV10", "program": "our DFT code", "energy_above_hull_meV_per_atom": 151, "magnetic_order": "none"}, "notes_on_the_results": {"notes": ["What a shell has below the lowest energy that is counted, as in the 2s bands of N, O and F, is left out, so its count can be short. That limit may run through a band here, so the marks and centres of S 3p may depend on it.", "The remaining notes are on the crystal's structure and ground state.", "Its volume ends 6% smaller than in the measured structure from which it began. The calculation leaves out thermal and zero-point expansion."]}, "run_times": {"this_property": ["Our DFT code, r²SCAN+rVV10 single point with density of states (80 atoms, 36 k-points, 336-point k-mesh for the density of states): 3.5 min on 16 vCPUs (Intel Xeon)."]}}